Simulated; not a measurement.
{"series": "Ions by the loss of I from SiHIX, in the gas", "what_changes": "the ligand X", "about": "These values are gathered from the members' own records, and the series may have further members that aren't given here. A pair of members is compared in the methods that have both. The methods disagree on it if two put it in opposite orders, each by more than any stated margin, and it's otherwise too close to tell if one is within that margin. Signs are counted likewise. A percentage is null where the mean size is within the margin. Agreement between methods doesn't show that they're right.", "quantities": [{"quantity": "the threshold at 0 K of dissociative attachment, with the electron on what is lost, in eV", "methods_and_checks": ["A threshold is the least energy that an electron has to bring for the parts at rest, with no barrier or resonance calculated, and a negative one means that the step gives out energy. Single points in PySCF, in a triple-zeta basis with diffuse functions (quadruple zeta for CCSD(T)), on ωB97X-D3(BJ) structures, with a shared spin–orbit shift and, unless the value is vertical, zero-point energy. A member may never have been made. Each ion has the lowest form that any start reached. Other isomers weren't searched for, and may lie lower. Thresholds of attachment aren't checked against measurements."], "members": [{"member": "e⁻ + SiHFI → SiHF + I⁻ (X = F)", "ωB97M-V": -1.23, "PBE0-D3(BJ)": -0.82, "r²SCAN-D4": -0.73, "B2GP-PLYP-D3(BJ)": -0.96, "CCSD(T)": -1.14}, {"member": "e⁻ + SiHClI → SiHCl + I⁻ (X = Cl)", "ωB97M-V": -1.22, "PBE0-D3(BJ)": -0.82, "r²SCAN-D4": -0.75, "B2GP-PLYP-D3(BJ)": -0.95, "CCSD(T)": -1.13}, {"member": "e⁻ + SiHBrI → SiHBr + I⁻ (X = Br)", "ωB97M-V": -1.22, "PBE0-D3(BJ)": -0.83, "r²SCAN-D4": -0.77, "B2GP-PLYP-D3(BJ)": -0.95, "CCSD(T)": -1.14}], "agreement": {"margin": 0.05, "all methods": {"on_each_member's_sign": {"agree": 3, "disagree": 0}, "on_each_pair's_order": {"agree": 0, "disagree": 0, "too_close_to_tell": 3}}, "PBE0-D3(BJ) against ωB97M-V": {"on_each_member's_sign": {"agree": 3, "disagree": 0}, "on_each_pair's_order": {"agree": 0, "disagree": 0, "too_close_to_tell": 3}, "mean_difference": 0.4, "mean_absolute_difference_as_percent_of_the_mean_size": 32.7, "mean_absolute_difference_in_changes_between_members_as_percent_of_their_mean_size": null}, "r²SCAN-D4 against ωB97M-V": {"on_each_member's_sign": {"agree": 3, "disagree": 0}, "on_each_pair's_order": {"agree": 0, "disagree": 0, "too_close_to_tell": 3}, "mean_difference": 0.473, "mean_absolute_difference_as_percent_of_the_mean_size": 38.7, "mean_absolute_difference_in_changes_between_members_as_percent_of_their_mean_size": null}, "B2GP-PLYP-D3(BJ) against ωB97M-V": {"on_each_member's_sign": {"agree": 3, "disagree": 0}, "on_each_pair's_order": {"agree": 0, "disagree": 0, "too_close_to_tell": 3}, "mean_difference": 0.27, "mean_absolute_difference_as_percent_of_the_mean_size": 22.1, "mean_absolute_difference_in_changes_between_members_as_percent_of_their_mean_size": null}, "CCSD(T) against ωB97M-V": {"on_each_member's_sign": {"agree": 3, "disagree": 0}, "on_each_pair's_order": {"agree": 0, "disagree": 0, "too_close_to_tell": 3}, "mean_difference": 0.0867, "mean_absolute_difference_as_percent_of_the_mean_size": 7.1, "mean_absolute_difference_in_changes_between_members_as_percent_of_their_mean_size": null}}}, {"quantity": "the threshold at 0 K of dissociative ionisation, in eV", "methods_and_checks": ["A threshold is the least energy that an electron has to bring for the parts at rest, with no barrier or resonance calculated, and a negative one means that the step gives out energy. Single points in PySCF, in a triple-zeta basis with diffuse functions (quadruple zeta for CCSD(T)), on ωB97X-D3(BJ) structures, with a shared spin–orbit shift and, unless the value is vertical, zero-point energy. A member may never have been made. Each ion has the lowest form that any start reached. Other isomers weren't searched for, and may lie lower. The check that follows covers only the members that are marked as within it. On 16 measured thresholds of dissociative ionisation (of halomethanes, three hydrides and three carbonyls), ωB97M-V is off by a mean of 0.25 eV (2.1%), which passes the limit of 3% that was set beforehand, as do its trends."], "members": [{"member": "e⁻ + SiHFI → SiHF⁺ + I + 2 e⁻ (X = F)", "ωB97M-V": 11.14, "PBE0-D3(BJ)": 11.47, "r²SCAN-D4": 11.49, "B2GP-PLYP-D3(BJ)": 11.28, "CCSD(T)": 11.29}, {"member": "e⁻ + SiHClI → SiHCl⁺ + I + 2 e⁻ (X = Cl)", "ωB97M-V": 10.84, "PBE0-D3(BJ)": 11.15, "r²SCAN-D4": 11.14, "B2GP-PLYP-D3(BJ)": 10.98, "CCSD(T)": 10.98}, {"member": "e⁻ + SiHBrI → SiHBr⁺ + I + 2 e⁻ (X = Br)", "ωB97M-V": 10.72, "PBE0-D3(BJ)": 11.0, "r²SCAN-D4": 10.99, "B2GP-PLYP-D3(BJ)": 10.84, "CCSD(T)": 10.84}], "agreement": {"margin": 0.05, "all methods": {"on_each_member's_sign": {"agree": 3, "disagree": 0}, "on_each_pair's_order": {"agree": 3, "disagree": 0}}, "PBE0-D3(BJ) against ωB97M-V": {"on_each_member's_sign": {"agree": 3, "disagree": 0}, "on_each_pair's_order": {"agree": 3, "disagree": 0}, "mean_difference": 0.307, "mean_absolute_difference_as_percent_of_the_mean_size": 2.8, "mean_absolute_difference_in_changes_between_members_as_percent_of_their_mean_size": 11.9}, "r²SCAN-D4 against ωB97M-V": {"on_each_member's_sign": {"agree": 3, "disagree": 0}, "on_each_pair's_order": {"agree": 3, "disagree": 0}, "mean_difference": 0.307, "mean_absolute_difference_as_percent_of_the_mean_size": 2.8, "mean_absolute_difference_in_changes_between_members_as_percent_of_their_mean_size": 19.0}, "B2GP-PLYP-D3(BJ) against ωB97M-V": {"on_each_member's_sign": {"agree": 3, "disagree": 0}, "on_each_pair's_order": {"agree": 3, "disagree": 0}, "mean_difference": 0.133, "mean_absolute_difference_as_percent_of_the_mean_size": 1.2, "mean_absolute_difference_in_changes_between_members_as_percent_of_their_mean_size": 4.8}, "CCSD(T) against ωB97M-V": {"on_each_member's_sign": {"agree": 3, "disagree": 0}, "on_each_pair's_order": {"agree": 3, "disagree": 0}, "mean_difference": 0.137, "mean_absolute_difference_as_percent_of_the_mean_size": 1.3, "mean_absolute_difference_in_changes_between_members_as_percent_of_their_mean_size": 7.1}}}, {"quantity": "the threshold at 0 K of dissociative attachment, with the electron on what remains, in eV", "methods_and_checks": ["A threshold is the least energy that an electron has to bring for the parts at rest, with no barrier or resonance calculated, and a negative one means that the step gives out energy. Single points in PySCF, in a triple-zeta basis with diffuse functions (quadruple zeta for CCSD(T)), on ωB97X-D3(BJ) structures, with a shared spin–orbit shift and, unless the value is vertical, zero-point energy. A member may never have been made. Each ion has the lowest form that any start reached. Other isomers weren't searched for, and may lie lower. Thresholds of attachment aren't checked against measurements."], "members": [{"member": "e⁻ + SiHFI → SiHF⁻ + I (X = F)", "ωB97M-V": 1.07, "PBE0-D3(BJ)": 1.27, "r²SCAN-D4": 1.31, "B2GP-PLYP-D3(BJ)": 1.27, "CCSD(T)": 1.11}, {"member": "e⁻ + SiHClI → SiHCl⁻ + I (X = Cl)", "ωB97M-V": 0.66, "PBE0-D3(BJ)": 0.87, "r²SCAN-D4": 0.88, "B2GP-PLYP-D3(BJ)": 0.85, "CCSD(T)": 0.68}, {"member": "e⁻ + SiHBrI → SiHBr⁻ + I (X = Br)", "ωB97M-V": 0.51, "PBE0-D3(BJ)": 0.72, "r²SCAN-D4": 0.73, "B2GP-PLYP-D3(BJ)": 0.7, "CCSD(T)": 0.51}], "agreement": {"margin": 0.05, "all methods": {"on_each_member's_sign": {"agree": 3, "disagree": 0}, "on_each_pair's_order": {"agree": 3, "disagree": 0}}, "PBE0-D3(BJ) against ωB97M-V": {"on_each_member's_sign": {"agree": 3, "disagree": 0}, "on_each_pair's_order": {"agree": 3, "disagree": 0}, "mean_difference": 0.207, "mean_absolute_difference_as_percent_of_the_mean_size": 27.7, "mean_absolute_difference_in_changes_between_members_as_percent_of_their_mean_size": 1.8}, "r²SCAN-D4 against ωB97M-V": {"on_each_member's_sign": {"agree": 3, "disagree": 0}, "on_each_pair's_order": {"agree": 3, "disagree": 0}, "mean_difference": 0.227, "mean_absolute_difference_as_percent_of_the_mean_size": 30.4, "mean_absolute_difference_in_changes_between_members_as_percent_of_their_mean_size": 3.6}, "B2GP-PLYP-D3(BJ) against ωB97M-V": {"on_each_member's_sign": {"agree": 3, "disagree": 0}, "on_each_pair's_order": {"agree": 3, "disagree": 0}, "mean_difference": 0.193, "mean_absolute_difference_as_percent_of_the_mean_size": 25.9, "mean_absolute_difference_in_changes_between_members_as_percent_of_their_mean_size": 1.8}, "CCSD(T) against ωB97M-V": {"on_each_member's_sign": {"agree": 3, "disagree": 0}, "on_each_pair's_order": {"agree": 3, "disagree": 0}, "mean_difference": 0.02, "mean_absolute_difference_as_percent_of_the_mean_size": 2.7, "mean_absolute_difference_in_changes_between_members_as_percent_of_their_mean_size": 7.1}}}]}